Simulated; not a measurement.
{"series": "Permittivity and gap: anatase TiO₂ with 1 M for Ti and 1 N for O in 8 formula units, in the lowest arrangement found, stress-free", "what_changes": "M", "about": "These values are gathered from the members' own records, and the series may have further members that aren't given here. A pair of members is compared in the methods that have both. The methods disagree on it if two put it in opposite orders, each by more than any stated margin, and it's otherwise too close to tell if one is within that margin. Signs are counted likewise. A percentage is null where the mean size is within the margin. Agreement between methods doesn't show that they're right.", "quantities": [{"quantity": "1000 over the mean static permittivity", "methods_and_checks": ["DFT in VASP at 0 K, in small ordered cells, from structures that the learned potential PET-MAD proposed. Each functional has its own relaxations. A ferroelectric cell's permittivity is that of one frozen domain. So a dopant or strain that makes it more polar can lower it here, and yet raise it at room temperature, by bringing the Curie point nearer. No such permittivity has a check against measurements. Of the checks against measurements that bear on such cells, r²SCAN+rVV10 passed 1 and missed 3, as the members' records say. It missed the check of changes with doping and alloying. A doped cell is one arrangement in one shape of cell, either of which can decide the sign of a change."], "members": [{"member": "P", "note": "By formal charges, its ions' shifts give a polarisation in µC/cm² of 20.1 in r²SCAN+rVV10, 19.4 in PBEsol and 20.4 in the LDA. Its own record lists a doubt.", "r²SCAN+rVV10": 24.9, "PBEsol": 23.7, "LDA": 26.7}, {"member": "Sb", "note": "By formal charges, its ions' shifts give a polarisation in µC/cm² of 3 in r²SCAN+rVV10, 3 in PBEsol and 2.7 in the LDA.", "r²SCAN+rVV10": 24.3, "PBEsol": 22.4, "LDA": 26.6}, {"member": "Ta", "note": "By formal charges, its ions' shifts give a polarisation in µC/cm² of 4 in r²SCAN+rVV10, 4.1 in PBEsol and 3.8 in the LDA.", "r²SCAN+rVV10": 20.2, "PBEsol": 18.1, "LDA": 22.0}, {"member": "V", "note": "By formal charges, its ions' shifts give a polarisation in µC/cm² of 9.2 in r²SCAN+rVV10, 8.7 in PBEsol and 8.7 in the LDA.", "r²SCAN+rVV10": 22.2, "PBEsol": 20.3, "LDA": 23.5}], "agreement": {"margin": 0.4, "all methods": {"on_each_member's_sign": {"agree": 4, "disagree": 0}, "on_each_pair's_order": {"agree": 5, "disagree": 0, "too_close_to_tell": 1}}, "PBEsol against r²SCAN+rVV10": {"on_each_member's_sign": {"agree": 4, "disagree": 0}, "on_each_pair's_order": {"agree": 6, "disagree": 0}, "mean_difference": -1.77, "mean_absolute_difference_as_percent_of_the_mean_size": 7.8, "mean_absolute_difference_in_changes_between_members_as_percent_of_their_mean_size": 16.7}, "LDA against r²SCAN+rVV10": {"on_each_member's_sign": {"agree": 4, "disagree": 0}, "on_each_pair's_order": {"agree": 5, "disagree": 0, "too_close_to_tell": 1}, "mean_difference": 1.8, "mean_absolute_difference_as_percent_of_the_mean_size": 7.9, "mean_absolute_difference_in_changes_between_members_as_percent_of_their_mean_size": 18.5}}}, {"quantity": "the permittivity between fields of ±1 MV/cm along the most polarisable axis", "methods_and_checks": ["DFT in VASP at 0 K, in small ordered cells, from structures that the learned potential PET-MAD proposed. Each functional has its own relaxations. Of the checks against measurements that bear on such cells, r²SCAN+rVV10 passed none and missed 1, as the members' records say. A doped cell is one arrangement in one shape of cell, either of which can decide the sign of a change."], "members": [{"member": "P", "note": "Its own record lists a doubt.", "r²SCAN+rVV10": 62.5, "PBEsol": 68.0, "LDA": 48.6}, {"member": "Sb", "r²SCAN+rVV10": 48.0, "PBEsol": 53.4, "LDA": 43.5}, {"member": "Ta", "r²SCAN+rVV10": 64.9, "PBEsol": 72.7, "LDA": 59.1}, {"member": "V", "r²SCAN+rVV10": 53.3, "PBEsol": 59.3, "LDA": 48.4}], "agreement": {"margin": 1.8, "all methods": {"on_each_member's_sign": {"agree": 4, "disagree": 0}, "on_each_pair's_order": {"agree": 5, "disagree": 0, "too_close_to_tell": 1}}, "PBEsol against r²SCAN+rVV10": {"on_each_member's_sign": {"agree": 4, "disagree": 0}, "on_each_pair's_order": {"agree": 6, "disagree": 0}, "mean_difference": 6.17, "mean_absolute_difference_as_percent_of_the_mean_size": 10.8, "mean_absolute_difference_in_changes_between_members_as_percent_of_their_mean_size": 12.9}, "LDA against r²SCAN+rVV10": {"on_each_member's_sign": {"agree": 4, "disagree": 0}, "on_each_pair's_order": {"agree": 5, "disagree": 0, "too_close_to_tell": 1}, "mean_difference": -7.28, "mean_absolute_difference_as_percent_of_the_mean_size": 12.7, "mean_absolute_difference_in_changes_between_members_as_percent_of_their_mean_size": 48.6}}}, {"quantity": "the gap, in eV", "methods_and_checks": ["DFT in VASP at 0 K, in small ordered cells, from structures that the learned potential PET-MAD proposed. Each functional has its own relaxations, but for the hybrids and any G₀W₀, which are on the r²SCAN+rVV10 structures. Of the checks against measurements that bear on such cells, HSE06 passed 1 and missed none, as the members' records say. A doped cell is one arrangement in one shape of cell, either of which can decide the sign of a change."], "members": [{"member": "P", "note": "Its own record lists a doubt.", "r²SCAN+rVV10": 2.4, "PBEsol": 2.02, "LDA": 1.98, "HSE06": 3.46, "dielectric-dependent hybrid": 3.45}, {"member": "Sb", "r²SCAN+rVV10": 1.84, "PBEsol": 1.53, "LDA": 1.47, "HSE06": 2.84, "dielectric-dependent hybrid": 2.77}, {"member": "Ta", "r²SCAN+rVV10": 1.83, "PBEsol": 1.5, "LDA": 1.46, "HSE06": 2.76, "dielectric-dependent hybrid": 2.67}, {"member": "V", "r²SCAN+rVV10": 1.97, "PBEsol": 1.61, "LDA": 1.54, "HSE06": 3.02, "dielectric-dependent hybrid": 2.85}], "agreement": {"margin": 0.02, "all methods": {"on_each_member's_sign": {"agree": 4, "disagree": 0}, "on_each_pair's_order": {"agree": 5, "disagree": 0, "too_close_to_tell": 1}}, "PBEsol against r²SCAN+rVV10": {"on_each_member's_sign": {"agree": 4, "disagree": 0}, "on_each_pair's_order": {"agree": 5, "disagree": 0, "too_close_to_tell": 1}, "mean_difference": -0.345, "mean_absolute_difference_as_percent_of_the_mean_size": 17.2, "mean_absolute_difference_in_changes_between_members_as_percent_of_their_mean_size": 13.0}, "LDA against r²SCAN+rVV10": {"on_each_member's_sign": {"agree": 4, "disagree": 0}, "on_each_pair's_order": {"agree": 5, "disagree": 0, "too_close_to_tell": 1}, "mean_difference": -0.398, "mean_absolute_difference_as_percent_of_the_mean_size": 19.8, "mean_absolute_difference_in_changes_between_members_as_percent_of_their_mean_size": 12.5}, "HSE06 against r²SCAN+rVV10": {"on_each_member's_sign": {"agree": 4, "disagree": 0}, "on_each_pair's_order": {"agree": 5, "disagree": 0, "too_close_to_tell": 1}, "mean_difference": 1.01, "mean_absolute_difference_as_percent_of_the_mean_size": 50.2, "mean_absolute_difference_in_changes_between_members_as_percent_of_their_mean_size": 23.9}, "dielectric-dependent hybrid against r²SCAN+rVV10": {"on_each_member's_sign": {"agree": 4, "disagree": 0}, "on_each_pair's_order": {"agree": 5, "disagree": 0, "too_close_to_tell": 1}, "mean_difference": 0.925, "mean_absolute_difference_as_percent_of_the_mean_size": 46.0, "mean_absolute_difference_in_changes_between_members_as_percent_of_their_mean_size": 37.0}}}]}